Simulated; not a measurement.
{"formula": "Y2Ag5", "space_group": "Ibam", "property": "orbital make-up of the electronic states", "method": {"name": "r²SCAN, with Löwdin's projections of the states", "program": "our DFT code", "known_error": "In our tests on 61 crystals, our DFT code and VASP agreed within 0.05 eV on a centre and 1 point on a share nine times in ten, but another choice of orbitals often changes a share by 10 to 60% of itself, and typically moves a centre by 0.1 eV, or by 0.3 for an early metal's d and 0.7 for a metal's p."}, "notes": ["Our DFT code projects the states on free atoms' orbitals, made orthogonal by Löwdin's method, and our own script averages over energy, so counts and shares are approximate.", "A shell's centre is the mean energy of the middle 80% of its filled states, over all its element's atoms, and its marks are the means around their 10% and 90% points. Its count includes its share of the bonds, so a formally empty shell has one too.", "Energies are from the Fermi level, and states are counted down to −12 eV, or −17 for Y 4d. A shell may have gaps between its marks, so its centre is a mean and needn't be a level. Weight in a distant band can pull a mark far out, and the centre too.", "Densities of states are of both spins, and are converged to about 5%, except beside narrow peaks and in dips. Those at the Fermi level are averaged over about 0.1 eV, so beside a steep edge they take in its tail.", "The rest of the states lies in shells that aren't named, such as most elements' outer s, or in no orbital, as between the atoms. Most metals' empty p shells aren't projected on, so their neighbours' counts and shares take in part of that weight.", "The d shell of Y is wide enough to take in part of the neighbours' states, so its weight in the filled states and at the Fermi level can be too high."], "structure": {"cell": {"a": 7.537, "b": 12.94, "c": 6.06}, "sites": [["Y", "8j", 0.1831, 0.3978, 0], ["Ag", "4a", 0, 0, 0.25], ["Ag", "8g", 0, 0.2206, 0.25], ["Ag", "8j", 0.222, 0.6345, 0]], "relaxed_in": "r²SCAN", "starting_structure": "a calculated one from the Alexandria database"}, "values": {"filled_shells": {"Y 4d": {"electrons_per_atom": 2.1, "centre_eV": -2.09, "lower_mark_eV": -5.7, "upper_mark_eV": -0.2}, "Ag 4d": {"electrons_per_atom": 9.8, "centre_eV": -5.13, "lower_mark_eV": -6.1, "upper_mark_eV": -4.1}}, "states_at_the_fermi_level_per_eV_per_atom": 0.65, "mean_states_per_eV_per_atom_in_ranges_from_the_fermi_level": {"−1.5 to 0 eV": 0.43, "−0.3 to 0 eV": 0.57, "0 to 0.3 eV": 0.61, "0 to 1.5 eV": 0.57}, "shares_at_the_fermi_level_percent": {"Y 4d": 59, "Ag 4d": 6, "the rest": 36}, "states_at_the_fermi_level_per_eV_per_atom_of_its_element": {"Y 4d": 1.34, "Ag 4d": 0.052}}, "ground_state": {"method": "r²SCAN", "program": "our DFT code", "energy_above_hull_meV_per_atom": 50, "magnetic_order": "none"}, "notes_on_the_results": {"notes": ["Within 1.5 eV of the Fermi level the density of states, per eV and atom and averaged over about 0.1 eV, is highest (0.76) at +0.90 eV. Within 1.5 eV of the Fermi level it is lowest (0.31) at −1.45 eV."]}, "run_times": {"this_property": ["Our DFT code, r²SCAN single point with density of states (14 atoms, 7×7×7 k-mesh, 12×12×12 k-mesh for the density of states): 1.7 min on 16 vCPUs (Intel Xeon)."]}}